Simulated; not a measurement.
{"formula": "K2AgCu2Cl6", "space_group": "C2/m", "property": "relaxed structure and formation energy", "method": {"name": "r²SCAN+rVV10", "program": "dft"}, "notes": ["A learned potential took the relaxation's first steps, and DFT finished it. No distortion of lower symmetry was looked for, except any that an order of spins or orbitals brings, so the crystal may be unstable against one.", "The hull is built from a list of measured and predicted phases of these elements, in the same method. Most of those were relaxed by a learned potential and then loosely by DFT, which in a few left the potential's cell as it was.", "In our tests the cohesive energies of 22 transition metals missed by 0.4 eV per atom on average, and a compound carries its elements' errors in proportion.", "The states at the Fermi level are averaged over about 0.1 eV.", "A label such as Cl1 counts that element's sites, in the structure's order.", "The formation energy is relative to bcc K, fcc Ag, fcc Cu and Cl₂ molecules.", "Our list of phases has no other structure of this formula, so none was compared.", "r²SCAN binds monovalent Cu in halides too weakly against divalent Cu and the metal, by 0.3 to 0.5 eV for each Cu atom in our tests against measurement. So it makes the real CuCl, CuBr and CuI unstable, and halides with less Cu too stable.", "Without a U, r²SCAN+rVV10 can turn an insulating oxide or halide with moments into a metal.", "r²SCAN+rVV10 can give a metal moments that are too large, or that the real one lacks, and can choose the wrong order."], "values": {"formation_energy_eV_per_atom": -1.257, "energy_above_hull_meV_per_atom": 49, "cohesive_energy_eV_per_atom": 3.18, "band_gap_eV": 0.0, "states_at_fermi_level_per_eV_per_atom": 0.36, "unenhanced_sommerfeld_coefficient_mJ_per_K2_per_mol_of_atoms": 0.85, "density_g_per_cm3": 3.15, "volume_Å3_per_atom": 25.22, "magnetic_order": "antiferromagnetic", "kind_of_order_is_decided_in_this_method": true, "net_moment_μB_per_formula_unit": 0.0, "dimensions_of_bonding": 3, "is_polar": false, "nearest_neighbours_Å": {"Cu–Cl": 2.17, "Ag–Cl": 2.6, "K–Cl": 3.1}, "neighbours": {"K": "7 Cl at 3.10 to 3.62 Å [3 more Cl at 3.99 to 4.00 Å]", "Ag": "6 Cl (4 at 2.60 and 2 at 2.88 Å) [AgCl₆ octahedron, uneven bonds, angles 81 to 99°]", "Cu": "3 Cl (1 at 2.17 and 2 at 2.20 Å) and 1 Cu at 2.70 Å [CuCl₃, with angles of 104 and 126°]", "Cl1": "1 Cu at 2.17 Å, 1 Ag at 2.88 Å and 3 K (1 at 3.10 and 2 at 3.62 Å)", "Cl2": "1 Cu at 2.20 Å, 1 Ag at 2.60 Å (Cu–Cl–Ag 123°) and 2 K at 3.14 and 3.24 Å"}, "shortest_distances_of_other_pairs_Å": {"K–Cu": 3.79}, "lowest_mixture_of_other_formulas": [{"formula": "K2Cu2Cl5", "space_group": "Ima2", "share_of_atoms": 0.818, "formation_energy_eV_per_atom": -1.447, "structure_is_from": "Alexandria"}, {"formula": "AgCl", "space_group": "Fm-3m", "share_of_atoms": 0.182, "formation_energy_eV_per_atom": -0.673, "structure_is_from": "the Materials Project"}], "energy_above_that_mixture_meV_per_atom": 49}, "structure": {"cell": {"a": 12.678, "b": 6.98, "c": 7.058, "beta": 117.33}, "sites": [["K", "4i", 0.2257, 0, 0.6968], ["Ag", "2a", 0, 0, 0], ["Cu", "4i", 0.4461, 0, 0.2849], ["Cl", "4i", 0.254, 0, 0.1567], ["Cl", "8j", 0.0582, 0.252, 0.3038]], "relaxed_in": "r²SCAN+rVV10", "before_relaxation": {"source": "a calculated one from the Alexandria database", "space_group": "C2/m", "cell": {"a": 13.212, "b": 7.032, "c": 7.302, "beta": 118}, "sites": [["K", "4i", 0.2254, 0, 0.6991], ["Ag", "2a", 0, 0, 0], ["Cu", "4i", 0.4507, 0, 0.2799], ["Cl", "4i", 0.2647, 0, 0.1614], ["Cl", "8j", 0.0586, 0.2502, 0.2949]]}}, "notes_on_the_results": {"notes": ["Through its 6 Cl, Ag shares corners with 6 Cu. Through its 3 Cl, Cu shares corners with 3 Ag. That count leaves out K.", "Its Fermi level lies about 0.3 eV below a gap of about 2.3 eV, with 1 hole between them for every 11 atoms."], "on_the_method": {"known_error": "On compounds with a large volume per atom in our tests, it missed measured formation enthalpies by 0.06 eV per atom and volumes by 1.7% on average. Its competing phases and elements may have used any of our builds. Put on one zero, their energies agreed within 0.13 meV per atom in nine of ten, but about one magnetic run in fifty ended in another state."}}, "run_times": {"relaxation_and_ground_state": ["The learned potential PET-MAD, first guess at the structure, which DFT may not use (11 atoms): 11 s on 4 vCPUs (Intel Xeon).", "r²SCAN+rVV10 single point, 2 runs (11 atoms): 12 s (32 k-points, spin-polarised) and 24 s (120 k-points, light settings) on 4 vCPUs (Intel Xeon).", "r²SCAN+rVV10 single point, 12 runs (spin-polarised): from 9 s (22 atoms, 60 k-points, light settings) to 55 s (11 atoms, 336 k-points) on 16 vCPUs, summing to 3.7 min.", "r²SCAN+rVV10 relaxation (11 atoms, 144 k-points, spin-polarised, 5 steps): 22 s on 16 vCPUs (Intel Xeon).", "r²SCAN+rVV10 single point with band energies (11 atoms, 336 k-points, bands at 254 k-points, spin-polarised): 67 s on 16 vCPUs (Intel Xeon).", "Together these used 86 vCPU-minutes."]}}